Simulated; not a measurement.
{"material": "amorphous Sb₃₃Ge₇S₅₀Se₁₀", "nominal_atomic_percent": {"Ge": 7.0, "S": 50.0, "Sb": 33.0, "Se": 10.0}, "how_its_cells_were_made": "A learned potential (a NEP) cooled 6 melts of about 100 atoms (starting temperature 1200 K) at 0.7 K/ps, under 0.3 GPa, and another, PET-MAD, annealed them. VASP, in r²SCAN+rVV10 without spin, then relaxed each glass's atoms and volume at 0 K. The melts were cooled under a load, which was chosen to bring six trial glasses near their measured densities. So fast a quench leaves more disorder than a real glass has, and the composition may really crystallise or unmix.", "cell": "Number 3 of 6. One cell's values scatter about the glass's.", "atoms_in_the_cell": {"Ge": 7, "S": 49, "Sb": 32, "Se": 10}, "structure": {"method": "A learned potential's quench, last relaxed in r²SCAN+rVV10 by our DFT code.", "cubic_cell_side_angstrom": 14.192, "positions_angstrom": {"Ge": [[12.06, 0.92, 7.11], [11.7, 3.96, 5.5], [5.95, 13.41, 9.37], [3.93, 10.61, 8.12], [12.59, 5.82, 12.27], [9.42, 11.33, 12.96], [3.76, 13.51, 2.67]], "S": [[11.64, 3.78, 12.15], [14.11, 0.17, 6.79], [5.6, 1.34, 9.88], [4.29, 8.19, 12.25], [3.8, 6.11, 6.08], [12.8, 9.16, 9.39], [1.69, 12.08, 5.59], [2.11, 8.34, 1.24], [14.18, 5.89, 10.71], [9.02, 2.58, 8.81], [12.3, 11.26, 5.76], [9.44, 1.91, 0.45], [5.95, 3.34, 6.79], [7.94, 11.04, 2.17], [7.94, 13.33, 8.29], [10.89, 10.81, 0.39], [7.18, 13.18, 4.71], [13.98, 10.95, 2.08], [8.07, 9.62, 12.45], [5.39, 9.32, 9.2], [7.92, 6.61, 10.94], [4.06, 9.6, 6.13], [10.94, 9.11, 3.41], [6.57, 3.63, 0.06], [11.16, 7.53, 12.42], [0.03, 9.6, 12.93], [0.78, 2.5, 12.75], [3.93, 0.51, 4.59], [1.43, 3.27, 5.73], [4.16, 11.34, 2.79], [11.52, 13.94, 8.93], [7.75, 7.64, 3.64], [1.29, 5.19, 2.92], [4.89, 5.49, 9.58], [10.55, 0.3, 5.59], [12.26, 3.11, 7.48], [6.29, 12.23, 11.19], [13.84, 13.1, 13.32], [5.44, 0.26, 1.52], [4.49, 12.75, 7.81], [2.96, 13.29, 11.61], [12.57, 5.97, 5.41], [10.89, 6.04, 8.99], [4.66, 3.77, 3.26], [0.53, 8.75, 6.38], [10.23, 11.7, 10.88], [2.1, 1.88, 9.43], [2.13, 10.32, 9.38], [8.56, 13.14, 13.74]], "Sb": [[12.84, 2.61, 14.01], [14.13, 1.72, 10.6], [7.34, 5.14, 1.88], [0.04, 10.58, 7.93], [0.96, 5.74, 5.6], [3.68, 7.7, 9.93], [1.33, 11.75, 0.33], [10.97, 0.2, 13.65], [9.94, 7.89, 10.31], [5.86, 5.14, 5.15], [9.34, 0.38, 9.93], [7.3, 5.39, 8.86], [8.86, 3.79, 13.15], [5.3, 5.95, 12.93], [10.29, 11.36, 4.27], [9.27, 7.77, 5.58], [7.99, 10.74, 10.2], [13.2, 6.86, 8.63], [8.21, 2.09, 6.57], [0.57, 13.07, 11.04], [1.41, 7.43, 13.25], [2.96, 4.34, 7.61], [9.03, 8.88, 1.78], [12.82, 9.19, 0.71], [3.56, 1.47, 11.35], [2.36, 2.93, 3.37], [6.19, 1.05, 3.7], [10.41, 1.45, 3.21], [6.37, 10.93, 4.09], [2.06, 9.85, 4.71], [13.72, 12.98, 4.75], [3.39, 6.44, 2.14]], "Se": [[3.15, 5.0, 14.18], [1.65, 13.96, 1.83], [8.8, 10.29, 6.17], [9.65, 5.49, 0.76], [13.66, 5.95, 0.16], [9.31, 4.18, 5.36], [11.76, 13.87, 1.92], [12.53, 2.86, 3.57], [7.07, 7.3, 7.05], [6.13, 7.27, 0.82]]}}, "density": {"method": "The volume that VASP's r²SCAN+rVV10 gave after the learned potential's quench.", "known_error": "It was about 4% under the measured density in 32 chalcogenide glasses and films.", "g_per_cm3": 3.93}, "thermal_conductivity": {"method": "Calculated by the harmonic theory of Allen and Feldman, in r²SCAN+rVV10 without spin, by our plane-wave PAW DFT code. That relaxed the cell's atoms again at its volume, to 0.003 eV/Å, and found its force constants by perturbation theory, at 300 eV and Γ. They were interpolated to 4×4×4 wavevectors, with the long-ranged forces of the Born charges. A mode's diffusivity sums its couplings to the others by the heat flux, and we gave that sum's delta function a Gaussian's standard deviation of 0.48 meV, which is four spacings of the lower half of the modes. The modes have Bose–Einstein statistics, and the structure is frozen at every temperature. Anharmonicity, the long free paths of sound waves, any electrons' heat and a film's interfaces are left out.", "known_error": "It usually reads low, and it failed its check on changes. For about 35 chalcogenide glasses and films at room temperature, it gave a median of about 0.75 of the measured value, and 0.6 to 1.15 for eight in ten. Most bulk selenides read about 0.7, as did Ge₂Sb₂Te₅, the best-measured film, while one laboratory's films and two Te-rich glasses mostly read high. It followed the changes among bulk Ge–Ga–Se glasses, but among like tellurides it did worse than assuming none. Other temperatures are unchecked, and many such glasses soften or crystallise below 600 K.", "cautions": ["Some of these results are doubtful; see the notes after them."], "at_300_k_w_per_m_k": 0.171, "along_x_y_and_z_at_300_k_w_per_m_k": [0.204, 0.161, 0.148], "by_temperature_w_per_m_k": {"100 K": 0.142, "150 K": 0.157, "200 K": 0.165, "250 K": 0.169, "300 K": 0.171, "400 K": 0.174, "500 K": 0.175, "600 K": 0.176}, "notes_on_the_results": {"cautions": ["In this cell, some interpolated modes away from Γ are imaginary, and are left out."]}}, "dielectric_response": {"method": "Perturbation theory in r²SCAN+rVV10 by our DFT code, on one shifted k-point, with the ions' part from the harmonic modes at Γ. One soft mode can dominate that part in a cell.", "known_error": "These weren't checked against measurements, and defect levels in a quenched cell's gap can inflate them. In 99 chalcogenide cells the electronic constant was a median 6% above that of a method in VASP, and the static one 9%. In this cell, the program warned that the k-points may be too few for this response.", "electronic_dielectric_constant": 7.63, "static_dielectric_constant": 18.4, "mean_born_charges_e": {"Ge": 2.82, "S": -1.97, "Sb": 2.89, "Se": -1.59}}, "run_times": ["r²SCAN+rVV10 relaxation, perturbation theory with a field and Allen–Feldman sums in our DFT code (98 atoms): 628 s on 16 vCPUs (AMD EPYC)."]}